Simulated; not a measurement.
{"formula": "TiS2", "space_group": "P6_3/mmc", "property": "effective masses", "method": {"name": "r²SCAN+rVV10 without spin–orbit coupling or phonons, as the bare bands' conductivity masses, averaged over each edge's carriers at 300 K", "program": "The DFT code and BoltzTraP2 26.3.1"}, "notes": ["A carrier's mass is the harmonic mean over directions.", "The distance to the next band is the least at one k-point, among the states within 0.1 eV of the edge."], "caution": "Some of these results are doubtful; see the notes after them.", "structure": {"cell": {"a": 3.411, "c": 12.595}, "sites": [["Ti", "2a", 0, 0, 0], ["S", "4f", "1/3", "2/3", 0.1115]], "relaxed_in": "r²SCAN+rVV10", "starting_structure": "a calculated one from the Alexandria database"}, "values": {"electron_mass_mₑ": 0.62, "electron_masses_by_direction_mₑ": {"in the ab plane": 0.52, "along c": 1.0}, "electron_density_of_states_mass_mₑ": 1.8, "effective_density_of_conduction_states_at_300_K_per_cm3": 5.9e+19, "conduction_bottom_at": "M", "distance_to_the_next_conduction_band_eV": 0.16, "hole_mass_mₑ": 0.25, "hole_masses_by_direction_mₑ": {"in the ab plane": 0.17, "along c": 5.9}, "hole_density_of_states_mass_mₑ": 0.77, "effective_density_of_valence_states_at_300_K_per_cm3": 1.7e+19, "valence_top_at": "Γ", "distance_to_the_next_valence_band_eV": 0.0}, "measured": ["Measured on TiS2 (C6, P-3m1): electron mass 1.5 m_e (single crystal, 9e+20 carriers per cm³, 298 K, n-type, Ti-rich).", "Measured on TiS2 (C6 (CdI2 type), P-3m1): electron mass 1.5 m_e (9e+20 carriers per cm³, 298 K, n-type, slightly Ti-rich)."], "ground_state": {"method": "r²SCAN+rVV10", "program": "dft", "energy_above_hull_meV_per_atom": 27, "magnetic_order": "none"}, "notes_on_the_results": {"notes": ["Two bands meet at the valence top.", "The gap of these bands, 0.11 eV, is well under HSE06's with spin–orbit coupling, 0.55, so a light band's mass is probably too light.", "The remaining notes are on the crystal's structure and ground state.", "The crystal lies 27 meV per atom above another structure of this formula, one from the Materials Project in space group P-3m1.", "In r²SCAN+rVV10, a gap as narrow as this crystal's is often half the real one, or less."], "on_the_method": {"known_error": "These bands' gap is far from HSE06's, which our tests don't cover, and a light band's mass can then be off by a factor of two or more."}}, "run_times": {"this_property": ["r²SCAN+rVV10 single point with band energies, 4 runs (6 atoms, 243 k-points): from 7 s (bands at 78 k-points) to 12 s (bands at 188 k-points) on 4 vCPUs (AMD EPYC), summing to 36 s.", "r²SCAN+rVV10 single point with band energies, 2 runs (6 atoms, 243 k-points, bands at 320 k-points): 6 to 11 s each on 16 vCPUs (AMD EPYC).", "BoltzTraP2, band interpolation and Boltzmann transport (6 atoms, 8 bands, 412 irreducible k-points): 55 s on 4 vCPUs (AMD EPYC).", "Together these used 11 vCPU-minutes."]}}